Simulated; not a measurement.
{"formula": "Sr2HgNpS5", "space_group": "Cmc2_1", "property": "magnetic ground state among collinear orders", "method": {"name": "r²SCAN+rVV10", "program": "dft", "known_error": "On compounds of Ce, Yb and the actinides in our tests, it told rightly whether a magnet has a net moment or is an antiferromagnet in 29 of 41, and gave moments to 30 of 43 that have no magnetic order."}, "notes": ["The moments are spins alone, and a site's is that within a sphere whose radius is about 0.4 of its atom's shortest bond.", "A label such as S1 counts that element's sites, in the structure's order.", "The values with spin–orbit coupling rest on a further run, with no atom moved and the spins started along c. All the others leave it out. A small change in an actinide's spin doesn't show that the coupling matters little.", "A partly filled 5f shell has several states in r²SCAN, and a calculation can end in one that is up to 0.1 eV per atom above the lowest, with another gap and another ranking of the magnetic orders.", "The moments on neptunium are the spins alone, without the orbital moment, which opposes the spin and is usually as large or larger. The real moments on neptunium, and their order, may be quite different, or they may vanish.", "r²SCAN puts the filled 5f levels of neptunium too high and the empty ones too low, so the real gap may be much wider than r²SCAN's."], "caution": "Some of these results are doubtful; see the notes after them.", "values": {"magnetic_order": "ferromagnetic", "kind_of_order_is_decided_in_this_method": false, "net_moment_μB_per_formula_unit": 3.0, "magnetisation_T": 0.16, "site_moments_μB": {"Np": 2.92, "S1": -0.04, "S2": -0.05, "S3": -0.05, "S4": -0.04}, "with_spin_orbit": {"sizes_of_spin_moments_μB": {"Np": 2.76}, "net_spin_moment_μB_per_formula_unit": 2.87}, "without_it_on_the_same_k_points": {"sizes_of_spin_moments_μB": {"Np": 2.92}, "net_spin_moment_μB_per_formula_unit": 3.0}, "list_of_orders": [{"order": "spins opposed in none of the Np–Np pairs at 4.06 Å, half at 6.71 Å and none at 8.94 Å", "energy_meV_per_magnetic_atom": -0.7}, {"order": "spins opposed in none of the Np–Np pairs at 4.06 Å, all at 6.71 Å and all at 8.94 Å", "energy_meV_per_magnetic_atom": -0.1}, {"order": "spins opposed in none of the Np–Np pairs at 4.06 Å, all at 6.71 Å and none at 8.94 Å", "energy_meV_per_magnetic_atom": -0.1}, {"order": "spins opposed in none of the Np–Np pairs at 4.06 Å, none at 6.71 Å and all at 8.94 Å", "energy_meV_per_magnetic_atom": 0.0}, {"order": "parallel spins", "energy_meV_per_magnetic_atom": 0}, {"order": "spins opposed in all of the Np–Np pairs at 4.06 Å, half at 6.71 Å and half at 8.94 Å", "energy_meV_per_magnetic_atom": 5.2}]}, "structure": {"cell": {"a": 4.062, "b": 17.418, "c": 12.457}, "sites": [["Sr", "4a", 0, 0.1093, 0], ["Sr", "4a", 0, 0.1263, 0.3733], ["Hg", "4a", 0, 0.4626, 0.2327], ["Np", "4a", 0, 0.2086, 0.6713], ["S", "4a", 0, 0.0578, 0.6181], ["S", "4a", 0, 0.2855, 0.0259], ["S", "4a", 0, 0.3023, 0.318], ["S", "4a", 0, 0.3598, 0.6816], ["S", "4a", 0, 0.496, 0.9178]], "relaxed_in": "r²SCAN+rVV10", "starting_structure": "a calculated one from the Alexandria database"}, "ground_state": {"method": "r²SCAN+rVV10", "program": "dft", "energy_above_hull_meV_per_atom": 16}, "notes_on_the_results": {"notes": ["By their coarse meshes of k-points, the list's energies can be several meV off.", "The magnetic order is undecided, since the lowest states are too close to rank with confidence. One of them has opposed spins and no net moment, and the values are for another.", "This is the lowest state found from eight collinear starts. The list's distances and energies, per Np, are from rougher runs with fewer k-points, on the structure relaxed from parallel spins. With the full k-points, and relaxed only where that promised a gain, the best other state lies within 0.1 meV per Np of it. The gap depends on the order: in r²SCAN+rVV10 and on the same k-points, another state, with opposed spins and no net moment, has a gap that is 0.07 eV wider. In the rougher runs, an opposed order at 0.0 meV per Np has a gap in r²SCAN+rVV10 that is 0.12 eV wider than parallel spins'. The list leaves out further states, from 0.0 up."]}}